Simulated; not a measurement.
{"fragment": "Co", "formula": "Co", "covered_by": "Si*, 24 in the cell, or 15.4 a nm²", "face": "CoSi(100)", "about": "Part of a network of reactions for the thermal atomic layer deposition of CoSi on itself. The slab was cut from the crystal at rev-vdW-DF2's lattice (a = 4.419 Å), and is 7.5 Å thick, with its lowest 50% of atoms held and Co and Si outermost. In rev-vdW-DF2 it had the lowest surface energy, by only 1 to 3%, of 29 endings of 6 low-index faces that aren't polar, each in its smallest cell, at chemical potentials midway between those of the film's equilibria with its two neighbouring solids. In rev-vdW-DF2's tests of this slab with Cl, CO and an adatom, a finer k-mesh than the energies' moved an energy of adsorption by up to 0.008 eV (0.5%), a wider cell (where the site was the same) by 0.005 eV (0.3%), and more held layers by 0.01 eV (0.7%), where the percentages are of those energies' mean size. The clean slab has no moment in rev-vdW-DF2, but r²SCAN+rVV10 has a magnetic state that is 20 meV an atom lower, which isn't used.", "method": "Plane-wave PAW DFT in our DFT code. rev-vdW-DF2 made the structures and vibrations, from starts that learned potentials proposed, and r²SCAN+rVV10, optB88-vdW and RPBE are single points on those structures. optB88-vdW is close kin to rev-vdW-DF2, so their agreement shows little. RPBE has no dispersion, so it binds large fragments too weakly, to the slab and to each other. A star marks what is adsorbed. Energies are electronic, with no zero-point energy unless they say so. PET-MAD ran with D3 dispersion. The slab is Co64Si64, with its lowest 64 atoms held, in a cell of 1.56 nm² by 22.5 Å, with a dipole correction. Its k-mesh is 2×2 shifted for structures and 2×2 shifted for energies, which are extrapolated from a Gaussian smearing of 0.2 eV. Each energy had a search for lower electronic states. rev-vdW-DF2's also tested for a magnet, and the other methods have spin only where it found one. In a bond or a structure the slab's atoms are marked (s) and the layer's (l), and z is from the slab's highest atom under the layer alone. Atoms count as bonded within 1.22 times the sum of their covalent radii plus 0.1 Å, and hollows of different stacking aren't told apart. Wavenumbers are with the slab held still, so by the reduced mass the stretch of a bond to one of its atoms is too low, by up to about half where that atom is much the lighter. The layer is held still too, so the stretch of a heavy atom's bond to one of its light atoms can be several times too low. The layer serves as the surface. Its atoms stay near their places in the lowest arrangement found in which all touch the slab, and none of the slab's moves by over about 1.8 Å. Each energy is taken against that layer alone. Whatever the equation names is added to the whole layer. Whether such a layer would form, or last at a process's temperature, isn't tested here.", "the_layer_alone_in_rev-vdW-DF2": {"copies_by_their_bonds": {"Si to 1 Co and 1 Si": 12, "Si to 1 Co and 2 Si": 6, "Si to 1 Co": 4, "Si to 2 Co and 2 Si": 2}, "contacts_of_bonding_length_between_copies": {"Si–Si": 36}}, "known_errors": ["Against 9 binding energies of H, O and small molecules on Ru, Rh and Ir, derived from measurements, the mean absolute error was 0.33 eV (29% of the mean size) in rev-vdW-DF2, 0.49 (43%) in r²SCAN+rVV10, 0.33 (29%) in optB88-vdW and 0.29 (25%) in RPBE. In rev-vdW-DF2, all of them were too strong. RPBE's error is mostly that of NH₃ and two alkanes, which it binds too weakly or not at all. In rev-vdW-DF2, 7 differences between them of over 0.2 eV (0.61 on average) were 25% off, and 100% had the right sign. So rev-vdW-DF2 missed our pass mark (0.2 eV and 25%, with differences under 50% off and 85% right in sign). Trends between faces are barely tested. No measured case had a halogen, a precursor or a large ligand, or was on Mo or a compound.", "That check is of clean faces. Among spectators only two values were checked, water's binding among O on Ru and CO's barrier to burning among O on Rh (with 0.44 of a layer, against the measured 0.5), and the mean absolute error was 0.18 eV (20% of the mean size) in rev-vdW-DF2, 0.33 (37%) in r²SCAN+rVV10, 0.18 (21%) in optB88-vdW and 0.27 (30%) in RPBE. These are too few for a pass.", "A lower arrangement may exist. A fragment that is no step's reactant has seldom had such a start.", "Of 161 random states and tops on covered faces, a search twice as long from another seed found one lower by over 0.1 eV for 29 (18%), by 1.12 eV at most, and only a higher one for 25. It found one for 1 of the 2 that had none.", "In 14 random cases with no spin in the narrower cells, VASP's r²SCAN+rVV10 gave the saddles' heights over their two ends within 0.008 eV of this program's on average (1.0% of their mean size), and 0.04 eV at worst."], "search": "The learned potential PET-MAD relaxed 32 starts. Another learned potential relaxed the lowest again, with more starts. DFT relaxed 2 of the proposed structures.", "reaction": "Co(solid) → Co*", "its_energy_eV": {"covered": {"rev-vdW-DF2": -1.15, "r²SCAN+rVV10": -0.79, "optB88-vdW": -0.85, "RPBE": -1.19, "range": "0.40 eV, 40% of their mean size (0.36 eV without RPBE)", "signs": "agree"}, "clean": {"rev-vdW-DF2": 1.12, "optB88-vdW": 1.08, "RPBE": 0.96}}, "rise_from_the_clean_face_eV": {"rev-vdW-DF2": -2.27, "r²SCAN+rVV10": -2.3, "optB88-vdW": -1.93, "RPBE": -2.15, "range": "0.37 eV, 17% of their mean size (0.37 eV without RPBE)", "signs": "agree"}, "in_rev-vdW-DF2": {"bonded": "Co to 3 Co and 7 Si", "bonded_on_the_clean_face": "Co to 3 Co and 2 Si", "bonds_to_the_slab_Å": {"Co1–Si(l)": [2.29, 2.34, 2.35, 2.41, 2.44], "Co1–Si(s)": [2.3, 2.31], "Co1–Co(s)": [2.65, 2.73, 2.74]}, "bader_charge_e": -0.56, "work_function_eV": {"the_layer_alone": 4.55, "with_it": 4.54}, "wavenumbers_cm-1": "219 229 262", "structure_Å": "Co1 0.00 0.00 1.11; Co(s) 0.31 -1.60 -1.08; Si(s) -0.69 0.60 -1.01; Si(s) 1.90 0.05 -0.19; Co(s) -2.29 -0.97 -0.04; Co(s) 0.83 2.23 -0.06; Si(l) 1.84 0.79 2.51; Si(l) 1.03 -2.10 1.16; Si(l) -2.15 1.09 1.16; Si(l) -1.29 -1.61 2.09; Si(l) -0.19 2.01 2.31"}, "notes": ["The solid metal has r²SCAN+rVV10's own change with spin, which is larger than rev-vdW-DF2's. So no energy against it is given in that method where the surface takes rev-vdW-DF2's.", "Some of the clean face's values are from a cell of another width."], "doubts": ["Some of these results are doubtful; see the notes after them."], "notes_on_the_results": {"doubts": ["Co* moves distant atoms of the slab or the layer by up to 0.65 Å, so its energy may include a change of the face itself.", "Co* on the clean face has a moment, but r²SCAN+rVV10 would make the whole slab a magnet. So that method ran without spin, and its energy includes rev-vdW-DF2's change with spin, of -0.08 eV.", "The layer itself may not last. In rev-vdW-DF2 a structure of it in which a copy rose out of contact with the slab lay 0.13 eV lower, and was set aside."]}, "run_times": ["a search for a fragment's layers with the learned potential PET-MAD (160 atoms): 7,965 s on 16 vCPUs (AMD EPYC).", "anneals by molecular dynamics, and relaxations with a learned potential, and not DFT (152 atoms): 107 s on one shared H100.", "relaxations with a learned potential, and not DFT, 2 runs (152 to 153 atoms): 2 to 12 s each on one shared H100.", "rev-vdW-DF2 relaxation of a slab in our DFT code, 7 runs (152 to 153 atoms): 182 to 1,348 s each on 16 vCPUs (AMD EPYC, Intel Xeon).", "rev-vdW-DF2 single point on a slab in our DFT code, with a search for lower electronic states, 3 runs (152 to 153 atoms): 40 to 645 s each on 16 vCPUs (AMD EPYC).", "a search for a fragment's poses with the learned potential PET-MAD (153 atoms): 209 s on 16 vCPUs (Intel Xeon).", "r²SCAN+rVV10 single point on a slab in our DFT code, with a search for lower electronic states, 2 runs (152 to 153 atoms): 326 to 470 s each on 16 vCPUs (Intel Xeon).", "optB88-vdW single point on a slab in our DFT code, with a search for lower electronic states, 2 runs (152 to 153 atoms): 70 to 79 s each on 16 vCPUs (Intel Xeon).", "RPBE single point on a slab in our DFT code, with a search for lower electronic states, 2 runs (152 to 153 atoms): 53 to 85 s each on 16 vCPUs (Intel Xeon).", "rev-vdW-DF2 force constants of an adsorbate by finite differences in our DFT code (153 atoms): 298 s on 16 vCPUs (Intel Xeon)."]}